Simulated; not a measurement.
{"what": "Modifying a surface, as before an etch: added HF, on a rearranged form of bare anatase TiO₂(001)", "coverage": "7 HF molecules in the cell, which is 5.5 per nm², or 7/9 for each (1×1) cell of the unreconstructed face", "series": "The coverage changes, through 1, 2, 4, 7, 9 and 14 in the cell.", "method": "Plane-wave PAW DFT in our DFT code, with a smooth cutoff centred on 570 eV, a Γ-centred 2×2 mesh, a dipole correction, and Gaussian smearing of 0.02 eV, extrapolated to zero. Slabs and gases were relaxed in r²SCAN+rVV10. RPBE, rev-vdW-DF2 and HSE06 are single points on the r²SCAN+rVV10 structures and lattice, and of those only rev-vdW-DF2 has dispersion. The cell keeps the untreated lattice, so a modified layer can be strained. Energies have no zero-point, thermal or spin–orbit terms, and none is a barrier. Each slab's energy had a search for lower electronic states, spin-polarised ones included (a lighter one in HSE06). Each gas is the lowest of a few shapes, in each functional's own lowest spin, which needn't be the measured ground state.", "starting_surface": "Ti₃₆O₇₂, over 128.3 Å². The slab was cut from the bulk crystal, with 4 trilayers, of which the lowest 2 are held. Its back is bare and relaxed. This slab is the plain cut, which leaves out any reconstruction of the real clean face. An adsorbate can open its strained Ti–O–Ti bridges. All that, and any count in its name, describes the surface as it was first made. A further search with nothing added, on learned potentials and then in DFT, found a rearranged form, which is the start here. Its energy against the first, in eV a cell, is -0.79 in r²SCAN+rVV10, -2.06 in RPBE and -0.95 in rev-vdW-DF2. Back bonds broken: 8 Ti–O. New ones: 3 Ti–O. Atoms other than H, N, O, S and halogens that lie over 1.2 Å from the first places that they best match: 2 Ti (up to 2.6 Å). Its top, from which heights count, lies 1.7 Å above the first form's. A real surface needn't have this form.", "search": "Basin hopping with short anneals, on the learned potentials PET-MAD-XS and PET-MAD-S (1.6), which have no spin, tried 12,124 structures, with the added atoms on the surface, in its bonds and beneath it. From the lowest, 200 more were tried on another learned potential. The lowest from a search that began on the surface as it was first made was a start and a candidate too. The lowest structures at a neighbouring coverage (after a further search) and with other added elements were also tried here, first on a learned potential. The surface's own atoms could move, but none was added or lost. A structure didn't count if a molecule had come off (but for a hydride that hydrogen bonds hold), if two like added atoms had bonded, if one lay among the held atoms, or if it stood over 6 Å above the starting top. DFT calculated 21 of them and relaxed 20, with PET-MAD-S choosing the optimiser's steps. The lowest in this cell needn't be the real surface's form, nor one that it can reach.", "known_errors": "This surface's values haven't been checked against measurements. On elemental metals, r²SCAN+rVV10 overbound 14 measured adatoms by a mean 12% of their bonds (0.41 eV), and RPBE erred by 5%. Against nine measured enthalpies of reactions among main-group gases, the bare electronic energies were off by a mean 2% (0.16 eV) in r²SCAN+rVV10, 8% in RPBE, 5% in rev-vdW-DF2 and 2% in HSE06. Against four of tungsten's fluorides, which also lack spin–orbit coupling, r²SCAN+rVV10 overbound by a mean 7% (0.9 eV). Removal energies haven't been checked against measurements, and aren't etch rates. They can jump by several eV between coverages, with how well the hole heals. Of about 1,600 whose remaining atoms another calculation also reached, a fifth were over 10% lower with the rest in its lowest known form. RPBE's removal energies can be far below the others'. In one test each on Si, TiN and HfO₂, relaxing the slabs in RPBE at its own volume raised them by 1, 5 and 19% (up to 0.65 eV), which closed under a fifth of that difference. A second search, twice as hard and from another seed, ended over 0.05 eV a cell above or below the first in 3 of 78 plain overlayers, and in 33 of 76 rebuilt layers. Those 33 differed by a median 3% of the mean reaction energy (0.04 eV), and four by over 10%. On the same structures and one k-point, VASP differed from our DFT code by a mean 0.7% in both 173 reaction energies (0.01 eV) and 100 removal energies (0.03 eV). Lower structures can still have been missed. A rebuilt layer's shift of levels depends on the structure that its search ended in, which all the methods share. In 76 such layers a second search moved it by a mean 22% (0.24 eV) in r²SCAN+rVV10, and by up to 2 eV, with a change of sign. It moved 78 plain overlayers' shifts by a mean 4%, and seven of those by 0.05 to 0.5 eV.", "lowest_structure_in_r²SCAN+rVV10": "Back bonds broken in the cell: 6. Added atoms that lie beneath a neighbour, other than H on N, O or a halogen: 0. Atoms other than H, N, O, S and halogens that lie over 1.2 Å from the starting places that they best match: 2 Ti (up to 2.6 Å). Still whole: 0 of the 7 HF. New bonds among the surface's own atoms: 7 Ti–O. These changes count from the rearranged start. Of the back bonds of the surface as it was first made it breaks fewer (5), so some may only undo that rearrangement. Formed, and still on the surface: 3 H₂O (3 bonded to an atom of the surface).", "reaction_energies_eV (negative is downhill)": [{"reaction": "HF(g) → HF(surface, split or whole)", "mean_from_the_starting_surface": {"r²SCAN+rVV10": -1.75, "RPBE": -0.94, "rev-vdW-DF2": -1.49, "HSE06": -1.43}, "methods_on_its_sign": "they agree", "mean_from_4_to_7_in_the_cell": {"r²SCAN+rVV10": -1.34, "RPBE": -0.63, "rev-vdW-DF2": -1.1, "HSE06": -1.02}}], "taking_off_an_atom": {"about": "The energy to take one atom of the surface into the gas, alone or with ligands from within 5 Å. PET-MAD-S ranked up to 12 unlike atoms that have enough within that reach, mostly with only their own and the nearest others, and DFT relaxed what the easiest of those left behind. That had no further search, so each value is an upper bound on its reaction's energy in this cell. A lone atom was taken from a modified site. Bonds and moves are net changes, since a like atom can drop into the hole. Only these products were tried.", "from_this_surface": [{"leaves_as": "TiF₄(g)", "its_unpaired_electrons_in_r²SCAN+rVV10": 0, "energy_eV": {"r²SCAN+rVV10": 4.25, "RPBE": 1.83, "rev-vdW-DF2": 3.43, "HSE06": 3.32}, "methods_on_the_sign": "they agree", "bonds_cut": {"Ti–O": 3, "Ti–F": 3}, "its_ligands": "It had 3 of its 4 ligands, and took 1 from other atoms.", "atoms_tried": 8, "largest_move_of_the_rest_Å": 3.43, "with_the_rest_in_its_lowest_known_form": {"about": "Another calculation reached a lower structure of the remaining atoms, by taking TiF₄ off the surface with added HF (7 in the cell), in another structure of that surface. Getting there from this one may take several hops, which weren't calculated.", "energy_eV": {"r²SCAN+rVV10": 3.29, "RPBE": 0.85, "rev-vdW-DF2": 2.57, "HSE06": 2.23}}}, {"leaves_as": "H₂O(g)", "its_unpaired_electrons_in_r²SCAN+rVV10": 0, "energy_eV": {"r²SCAN+rVV10": 1.03, "RPBE": 0.34, "rev-vdW-DF2": 0.85, "HSE06": 0.75}, "methods_on_the_sign": "they agree", "bonds_cut": {"Ti–O": 1}, "its_ligands": "It had 2 of its 2 ligands already.", "atoms_tried": 12, "largest_move_of_the_rest_Å": 0.35}]}, "the_modified_layer": {"about": "All in r²SCAN+rVV10, as means over each group. For the surface's own atoms, two numbers are the values before and after the modification. Bonds are judged by distance. A back bond joins two of the starting surface's atoms, other than H and terminal groups, and counts as broken once it's 25% longer or another atom has gone into it. ICOHP (more negative for a stronger covalent bond, and not a bond energy) and the bond order ICOBI come from our DFT code's own, still provisional projection, and compare only between bonds of the same elements. Bader's charges are left out where their basins are in doubt. Löwdin's depend on the projection, and show only trends.", "added_atoms": [{"atoms": "4 F, bonded to 1 Ti", "height_over_those_Å": 1.69, "Bader_charge_e": -0.68, "Löwdin_charge_e": -0.47, "F–Ti": {"length_Å": 1.821, "ICOHP_eV": -5.34, "ICOBI": 0.75}}, {"atoms": "3 F, bonded to 2 Ti", "height_over_those_Å": 0.03, "Bader_charge_e": -0.74, "Löwdin_charge_e": -0.5, "F–Ti": {"length_Å": 1.995, "range_Å": [1.87, 2.11], "ICOHP_eV": -3.17, "ICOBI": 0.36}}, {"atoms": "7 H, bonded to 1 O", "height_over_those_Å": 0.13, "Bader_charge_e": 0.64, "Löwdin_charge_e": 0.43, "H–O": {"length_Å": 0.974, "ICOHP_eV": -9.2, "ICOBI": 0.75}}], "lowest_and_highest_added_atom_over_the_starting_top_Å": [-2.28, 0.03], "mean_distance_to_the_nearest_like_added_atom_Å": {"H": 1.67, "F": 2.77}, "the_surface's_atoms": [{"atoms": "1 O, bonded to 1 H of the added atoms", "rise_Å": 1.02, "Bader_charge_e": [-1.12, -1.19], "change_of_Löwdin_charge_e": 0.02, "back_bonds_an_atom": {"before": 2.0, "kept": 1.0, "broken": 1.0}, "kept_back_bonds": {"to": "Ti", "length_Å": [1.772, 1.813], "ICOHP_eV": [-7.38, -6.17], "ICOBI": [1.389, 1.038]}}, {"atoms": "3 O, bonded to 2 H of the added atoms", "rise_Å": 0.7, "Bader_charge_e": [-1.11, -1.19], "change_of_Löwdin_charge_e": 0.02, "back_bonds_an_atom": {"before": 2.0, "kept": 1.0, "broken": 1.0}, "kept_back_bonds": {"to": "Ti", "length_Å": [1.843, 2.173], "ICOHP_eV": [-5.76, -2.48], "ICOBI": [0.937, 0.333]}}, {"atoms": "3 Ti, bonded to 1 F of the added atoms", "rise_Å": -0.05, "Bader_charge_e": [2.31, 2.36], "change_of_Löwdin_charge_e": 0.03, "back_bonds_an_atom": {"before": 5.0, "kept": 4.7, "broken": 0.3}, "kept_back_bonds": {"to": "O", "length_Å": [1.9, 1.936], "ICOHP_eV": [-4.86, -4.55], "ICOBI": [0.765, 0.696]}}, {"atoms": "2 Ti, bonded to 2 F of the added atoms", "rise_Å": 0.09, "Bader_charge_e": [2.32, 2.4], "change_of_Löwdin_charge_e": 0.06, "back_bonds_an_atom": {"before": 5.0, "kept": 4.0, "broken": 1.0}, "kept_back_bonds": {"to": "O", "length_Å": [1.915, 1.94], "ICOHP_eV": [-4.57, -4.42], "ICOBI": [0.694, 0.672]}}, {"atoms": "1 Ti, bonded to 3 F of the added atoms", "rise_Å": -1.01, "Bader_charge_e": [2.26, 2.45], "change_of_Löwdin_charge_e": 0.12, "back_bonds_an_atom": {"before": 4.0, "kept": 1.0, "broken": 3.0, "new": {"O": 2.0}}, "kept_back_bonds": {"to": "O", "length_Å": [1.902, 1.899], "ICOHP_eV": [-4.68, -4.64], "ICOBI": [0.757, 0.699]}}], "broken_back_bonds_in_the_cell": 6}, "levels_eV": {"about": "The edges are the highest filled and lowest empty levels on the mesh, from the vacuum over the top face. The whole slab's are often states of its untreated back, so the upper half's take only levels with a third or more of their weight above about the starting slab's middle, and can jump by 1 eV or more as a level crosses that share. They are a thin slab's, which may be surface states, and aren't the bulk's ionisation energy or electron affinity.", "edges": {"r²SCAN+rVV10": {"before": {"whole_slab": [-7.1, -4.71], "upper_half": [-7.31, -4.43]}, "after": {"whole_slab": [-7.21, -4.91], "upper_half": [-7.66, -4.91]}}, "HSE06": {"before": {"whole_slab": [-7.83, -4.29], "upper_half": [-8.03, -4.0]}, "after": {"whole_slab": [-7.98, -4.55], "upper_half": [-8.43, -4.55]}}}, "rise_of_the_vacuum_level_over_the_held_atoms'_potential": {"r²SCAN+rVV10": 0.11, "RPBE": 0.11, "rev-vdW-DF2": 0.08, "HSE06": 0.16}}, "other_structures": {"others_that_r²SCAN+rVV10_relaxed_to_within_0.01_to_0.2_eV_a_cell": 6, "some_with_other_sites_or_bonds (which needn't be the next lowest)": [{"r²SCAN+rVV10_energy_above_this_one_eV_a_cell": 0.35, "added_atoms": "7 H bonded to 1 O; 4 F bonded to 2 Ti; 3 F bonded to 1 Ti. Broken bonds of the surface's own: 5. New ones: 6."}, {"r²SCAN+rVV10_energy_above_this_one_eV_a_cell": 2.24, "added_atoms": "7 H bonded to 1 O; 5 F bonded to 1 Ti; 2 F bonded to 2 Ti. Broken bonds of the surface's own: 0. New ones: 2."}]}, "structure": {"about": "Relaxed in r²SCAN+rVV10, in Cartesian Å, and without its 54 deepest atoms.", "cell": [[11.325, 0.0, 0.0], [0.0, 11.325, 0.0], [0.0, 0.0, 28.0]], "added": ["H 3.00 4.61 11.88", "H 10.51 2.93 11.84", "H 2.23 5.95 11.84", "H 2.28 9.60 11.76", "H 9.69 1.63 11.64", "H 3.25 10.83 11.63", "F 3.59 1.54 11.49", "F 0.25 5.76 11.46", "F 0.42 9.24 11.44", "H 7.67 0.37 11.34", "F 7.51 10.06 11.16", "F 0.08 3.76 9.89", "F 11.26 7.54 9.58", "F 3.88 11.26 9.57"], "others": ["O 3.10 5.56 11.71", "O 10.60 2.00 11.61", "O 3.20 9.85 11.58", "O 7.84 1.33 11.23", "O 7.54 3.97 10.28", "O 7.60 7.34 10.24", "O 3.74 7.52 10.02", "O 3.80 3.81 9.96", "O 11.24 0.03 9.91", "Ti 3.79 2.04 9.75", "Ti 7.55 2.27 9.71", "Ti 0.00 9.58 9.70", "Ti 7.56 9.02 9.67", "Ti 0.00 5.67 9.66", "Ti 3.75 5.68 9.63", "Ti 3.77 9.26 9.60", "Ti 11.31 1.78 9.54", "Ti 7.54 5.64 9.52", "O 5.69 1.91 9.31", "O 9.42 9.39 9.29", "O 5.68 9.33 9.28", "O 1.87 1.89 9.27", "O 9.48 5.59 9.25", "O 5.64 5.69 9.24", "O 1.85 5.66 9.21", "O 1.86 9.44 9.20", "O 9.42 2.07 9.18", "O 7.55 9.28 7.72", "O 7.52 1.91 7.71", "O 3.79 1.90 7.69", "O 3.75 5.65 7.68", "O 3.78 9.29 7.66", "O 7.55 5.61 7.66", "O 11.30 9.49 7.65", "O 11.32 1.78 7.65", "O 11.32 5.56 7.63", "Ti 5.64 1.84 7.30", "Ti 5.67 9.39 7.29", "Ti 1.94 1.84 7.28", "Ti 9.45 9.40 7.28", "Ti 1.85 9.40 7.27", "Ti 9.38 1.85 7.27", "Ti 5.61 5.62 7.25", "Ti 1.86 5.62 7.24", "Ti 9.49 5.62 7.24", "O 5.68 11.28 6.88", "O 9.34 11.28 6.87", "O 9.47 7.50 6.86", "O 5.65 3.74 6.86", "O 1.95 11.29 6.86", "O 1.89 3.73 6.86", "O 1.82 7.51 6.86", "O 5.68 7.50 6.85", "O 9.43 3.74 6.84"]}, "run_times": ["r²SCAN+rVV10 relaxation of the starting surface in our DFT code, with other functionals' single points, 2 runs (108 atoms): 575 to 1,186 s each on 16 vCPUs (AMD EPYC, AMD EPYC 9755).", "r²SCAN+rVV10 relaxations of a gas in our DFT code, with other functionals' single points, 3 runs (2 to 5 atoms): 167 to 1,851 s each on 8 vCPUs (AMD EPYC).", "relaxations with the treatment undone, on the learned potential PET-MAD-S (1.6): 58 s on 16 vCPUs (AMD EPYC 9755).", "HSE06 single points in our DFT code, from r²SCAN+rVV10's states, 2 runs (108 to 122 atoms): 47 to 116 s each on one H100.", "basin hopping on the learned potentials PET-MAD-XS and PET-MAD-S (1.6), 4 runs (122 atoms): 2,478 to 5,450 s each on 16 vCPUs (AMD EPYC, Intel Xeon).", "random changes to structures, with no calculation: 9 s on 4 vCPUs (AMD EPYC).", "relaxations with a learned potential, and not DFT, 4 runs (122 atoms): 2 to 22 s each on one shared H100.", "r²SCAN+rVV10 relaxations of a coverage's candidates in our DFT code, with other functionals' single points (122 atoms): 6,523 s on 16 vCPUs (AMD EPYC 9755).", "r²SCAN+rVV10 relaxations of the surfaces that products leave behind, in our DFT code, with other functionals' single points (117 atoms): 3,193 s on 16 vCPUs (Intel Xeon 6975P-C)."]}